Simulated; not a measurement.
{"formula": "Y4Ni3Ir", "space_group": "Pmm2", "property": "Bader charges", "method": {"name": "r²SCAN, with Bader's analysis of the density", "program": "our DFT code", "known_error": "In our tests on over 100 crystals, our DFT code's and VASP's mean charges of an element differed by 0.01 e in the median, and by about 0.3 e at most, in perchlorates, where our DFT code's match a calculation with all the electrons."}, "notes": ["Sites are numbered by element in the order of the structure's list, and are given only where an element's atoms differ by 0.05 e or more.", "A Bader charge is not an oxidation state: in a salt it's usually smaller, and in an alloy it also counts how the atoms share the space.", "Our own script averages the atoms' charges, and gives any maximum of the density on a bond between two like atoms of a non-metal or metalloid to those atoms.", "Electrons between the atoms, as in an electride, count as an atom's unless the density has a maximum there.", "The values leave out spin–orbit coupling."], "values": {"mean_charges_e": {"Y": 1.56, "Ni": -1.39, "Ir": -2.07}, "charges_of_unlike_sites_e": {"Y1": 1.61, "Y2": 1.56, "Y3": 1.51, "Y4": 1.55, "Ni1": -1.45, "Ni2": -1.47, "Ni3": -1.25}, "mean_basin_volumes_Å3": {"Y": 16.5, "Ni": 23.0, "Ir": 29.3}}, "structure": {"cell": {"a": 3.882, "b": 4.064, "c": 10.399}, "sites": [["Y", "1a", 0, 0, 0], ["Y", "1b", 0, 0.5, 0.2845], ["Y", "1c", 0.5, 0, 0.503], ["Y", "1d", 0.5, 0.5, 0.7844], ["Ni", "1a", 0, 0, 0.7062], ["Ni", "1b", 0, 0.5, 0.5769], ["Ni", "1c", 0.5, 0, 0.2202], ["Ir", "1d", 0.5, 0.5, 0.0696]], "relaxed_in": "r²SCAN", "starting_structure": "a calculated one from the Alexandria database"}, "ground_state": {"method": "r²SCAN", "program": "our DFT code", "energy_above_hull_meV_per_atom": 17, "magnetic_order": "none"}, "run_times": {"this_property": ["Our DFT code, r²SCAN single point with Bader charges (8 atoms, 528 k-points): 59 s on 4 vCPUs (AMD EPYC)."]}}